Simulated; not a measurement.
{"formula": "C6H5Cl2N", "space_group": "P2_1/c", "property": "orbital make-up of the electronic states", "method": {"name": "r²SCAN+rVV10, with Löwdin's projections of the states", "program": "our DFT code", "known_error": "In our tests on 61 crystals, our DFT code and VASP agreed within 0.05 eV on a centre and 1 point on a share nine times in ten, but another choice of orbitals often changes a share by 10 to 60% of itself, and typically moves a centre by 0.1 eV, or by 0.3 for an early metal's d and 0.7 for a metal's p."}, "notes": ["Our DFT code projects the states on free atoms' orbitals, made orthogonal by Löwdin's method, and our own script averages over energy, so counts and shares are approximate.", "A shell's centre is the mean energy of the middle 80% of its filled states, over all its element's atoms, and its marks are the means around their 10% and 90% points. Its count includes its share of the bonds, so a formally empty shell has one too.", "Energies are from the valence-band top, and states are counted down to −12 eV. A shell may have gaps between its marks, so its centre is a mean and needn't be a level. Weight in a distant band can pull a mark far out, and the centre too.", "The shares of the highest filled and the lowest empty state are means over any states that are degenerate with them. Those within 0.3 eV can differ, since a flatter band nearby can outweigh that state.", "The rest of the states lies in shells that aren't named, such as most elements' outer s, or in no orbital, as between the atoms.", "The remaining notes are on the crystal's structure and ground state.", "In a crystal of molecules, the gap in r²SCAN+rVV10 was typically 35 to 45% narrower than by G₀W₀ in our tests."], "caution": "Some of these results are doubtful; see the notes after them.", "values": {"filled_shells": {"C 2p": {"electrons_per_atom": 2.7, "centre_eV": -5.14, "lower_mark_eV": -9.6, "upper_mark_eV": -0.8}, "H 1s": {"electrons_per_atom": 0.6, "centre_eV": -6.58, "lower_mark_eV": -10.1, "upper_mark_eV": -4.0}, "N 2p": {"electrons_per_atom": 4.1, "centre_eV": -5.49, "lower_mark_eV": -9.3, "upper_mark_eV": -0.4}, "Cl 3p": {"electrons_per_atom": 5.1, "centre_eV": -3.59, "lower_mark_eV": -6.9, "upper_mark_eV": -1.9}}, "shares_within_0.3_eV_of_the_valence_band_top_percent": {"C 2p": 58, "N 2p": 28, "Cl 3p": 10, "H 1s": 1, "the rest": 3}, "shares_within_0.3_eV_of_the_conduction_band_bottom_percent": {"C 2p": 84, "Cl 3p": 3, "H 1s": 2, "N 2p": 1, "the rest": 11}, "shares_of_the_highest_filled_state_percent": {"C 2p": 59, "N 2p": 29, "Cl 3p": 10, "the rest": 2}, "shares_of_the_lowest_empty_state_percent": {"C 2p": 82, "Cl 3p": 3, "H 1s": 2, "N 2p": 1, "the rest": 12}}, "structure": {"cell": {"a": 12.944, "b": 3.736, "c": 18.442, "beta": 134.95}, "sites": [["C", "4e", 0.1022, 0.1303, 0.1595], ["C", "4e", 0.1117, 0.0405, 0.2371], ["C", "4e", 0.2205, 0.2199, 0.6828], ["C", "4e", 0.2426, 0.1064, 0.3373], ["C", "4e", 0.3536, 0.154, 0.7841], ["C", "4e", 0.3621, 0.245, 0.8619], ["H", "4e", 0.002, 0.0826, 0.0802], ["H", "4e", 0.0202, 0.5796, 0.7195], ["H", "4e", 0.4631, 0.1998, 0.9411], ["H", "4e", 0.4516, 0.6356, 0.2523], ["H", "4e", 0.4467, 0.0798, 0.1221], ["N", "4e", 0.4729, 0.0214, 0.8066], ["Cl", "4e", 0.2043, 0.1038, 0.5839], ["Cl", "4e", 0.2573, -0.0015, 0.4363]], "relaxed_in": "r²SCAN+rVV10", "starting_structure": "a measured one from the Crystallography Open Database"}, "ground_state": {"method": "r²SCAN+rVV10", "program": "our DFT code", "energy_above_hull_meV_per_atom": 274, "magnetic_order": "none"}, "notes_on_the_results": {"notes": ["What a shell has below the lowest energy that is counted, as in the 2s bands of N, O and F, is left out, so its count can be short. That limit may run through a band here, so the marks and centres of H 1s may depend on it."]}, "run_times": {"this_property": ["Our DFT code, r²SCAN+rVV10 single point with density of states (56 atoms, 63 k-points, 375-point k-mesh for the density of states): 2.8 min on 16 vCPUs (Intel Xeon)."]}}